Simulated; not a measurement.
{"formula": "C14H10CdO6", "space_group": "P2/c", "property": "band gap", "method": {"name": "HSE06, without phonons or spin–orbit coupling, but for the values that name the coupling", "program": "dft", "known_error": "In our tests on 150 semiconductors to which it gave 1 to 4 eV, HSE06 missed the measured gap by 0.3 eV on average, and was up to about 1 eV too narrow in ionic ones."}, "notes": ["Coordinates of k are in the reciprocal axes of the conventional cell."], "structure": {"cell": {"a": 14.211, "b": 6.393, "c": 6.914, "beta": 101.05}, "sites": [["Cd", "2e", 0, 0.1537, 0.25], ["H", "4g", 0.0357, 0.4019, 0.849], ["H", "4g", 0.1782, 0.4655, 0.124], ["H", "4g", 0.3254, 0.0715, 0.4598], ["H", "4g", 0.334, 0.3607, 0.7476], ["H", "4g", 0.4815, 0.1055, 0.0814], ["C", "4g", 0.15, 0.0743, 0.9695], ["C", "4g", 0.242, 0.1837, 0.0377], ["C", "4g", 0.2446, 0.3858, 0.1152], ["C", "4g", 0.3279, 0.0834, 0.0246], ["C", "4g", 0.3313, 0.4835, 0.1855], ["C", "4g", 0.4148, 0.1811, 0.0925], ["C", "4g", 0.4164, 0.3787, 0.1783], ["O", "2e", 0, 0.5031, 0.25], ["O", "2f", 0.5, 0.4848, 0.25], ["O", "4g", 0.0707, 0.171, 0.966], ["O", "4g", 0.1511, 0.1127, 0.4121]], "relaxed_in": "r²SCAN+rVV10", "starting_structure": "a measured one from the Crystallography Open Database"}, "values": {"band_gap_eV": 3.94, "gap_type": "indirect, but nearly direct", "valence_top_at": "zone-boundary point k = (0.5, 0, 0)", "conduction_bottom_at": "Γ", "least_direct_gap_eV": 3.95, "least_direct_gap_at": "Γ", "band_gap_with_spin_orbit_eV": 3.94}, "ground_state": {"method": "r²SCAN+rVV10", "program": "dft", "energy_above_hull_meV_per_atom": 184, "band_gap_eV": 3.19, "magnetic_order": "none"}, "notes_on_the_results": {"notes": ["At their nearest, the two edges' k-points lie 0.23 Å⁻¹ apart.", "Spin–orbit coupling doesn't change the gap in r²SCAN on this structure, and so is taken not to change HSE06's.", "The remaining notes are on the crystal's structure and ground state.", "Its volume ends 7% smaller than in the measured structure from which it began. The calculation leaves out thermal and zero-point expansion."]}, "run_times": {"this_property": ["HSE06 single point with band energies (62 atoms, 12 k-points, bands at 6 k-points): 46 s on 16 vCPUs (Intel Xeon).", "r²SCAN single point, 2 runs (62 atoms): 12 s (18 k-points) and 13 s (72 k-points) on 16 vCPUs (AMD EPYC).", "r²SCAN single point with band energies, 2 runs (62 atoms, 18 k-points): 6 s (bands at 10 k-points) and 23 s (bands at 58 k-points) on 16 vCPUs (AMD EPYC).", "r²SCAN+SOC single point with band energies (62 atoms, 18 k-points, with a search for the band edges over many further k-points): 31 s on 16 vCPUs (AMD EPYC).", "Together these used 35 vCPU-minutes.", "Of these, the runs added for a study of the band edges with spin–orbit coupling (methods run: r²SCAN, r²SCAN+SOC) used 23 vCPU-minutes.", "A calculation may also rest on runs that weren't added for it."]}}